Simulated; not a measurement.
{"material": "amorphous Sn₅₂Zn₃₂W₁₆ oxide", "nominal_atomic_percent": {"O": 64.79, "Sn": 18.31, "W": 5.63, "Zn": 11.27}, "how_its_cells_were_made": "The learned potential PET-MAD-S 1.6 cooled 6 melts of about 100 atoms (starting temperature 3100 to 3500 K) at 68 to 78 K/ps, with its pressure corrected to DFT's, to 45% of their starting temperature, and then to 300 K in a few ps. VASP, in r²SCAN+rVV10 without spin, then relaxed each glass's atoms and volume at 0 K. Springs kept the hot anions from pairing. So fast a quench leaves more disorder than a real glass has, and the composition may really crystallise or unmix.", "cells": 6, "density": {"method": "The volume that VASP's r²SCAN+rVV10 gave after the learned potential's quench.", "known_error": "It was 4% from the measured density (root mean square) in 45 oxide glasses and dense films.", "g_per_cm3": 6.29}, "thermal_conductivity": {"method": "Calculated by the harmonic theory of Allen and Feldman, in r²SCAN+rVV10 without spin, by our plane-wave PAW DFT code. That relaxed each cell's atoms again at its volume, to 0.003 eV/Å, and found its force constants by perturbation theory, at 500 eV and Γ. They were interpolated to 4×4×4 wavevectors, with the long-ranged forces of the Born charges. A mode's diffusivity sums its couplings to the others by the heat flux, and we gave that sum's delta function a Gaussian's standard deviation of 1 to 1.1 meV, which is four spacings of the lower half of the modes. The modes have Bose–Einstein statistics, and the structure is frozen at every temperature. Anharmonicity, the long free paths of sound waves, any electrons' heat and a film's interfaces are left out.", "known_error": "It usually reads low, and it failed its check on films. For about 55 bulk oxide glasses at room temperature, it gave a median 0.8 of the measured value, and 0.65 to 1.1 for eight in ten. About a quarter of those were measured as diffusivities, which we multiplied by our own heat capacities. For 19 oxide and nitride films the median was 0.8 too, but that range was 0.5 to 1.6, and it predicted the changes between one laboratory's films no better than assuming none. In–Zn and In–Ga–Zn oxides read 0.45 to 0.75, and no oxide of Hf or Zr could be checked. Other temperatures are nearly unchecked, and the cold values can be much lower still, as Si₃N₄'s was at 100 K.", "numerical_tests": "In tests on three to fourteen oxide cells each, other k-points, a higher cutoff or HSE06 moved the value at 300 K by under 2%. Twice the atoms moved Al₂O₃'s by 2%, and SiO₂'s by −1 ± 8%. VASP's force constants, with our own sum, agreed within 3% in two cells.", "cautions": ["Some of these results are doubtful; see the notes after them."], "at_300_k_w_per_m_k": 0.677, "its_standard_error_over_the_cells": 0.02, "by_cell_at_300_k_w_per_m_k": {"1": 0.737, "2": 0.693, "3": 0.701, "4": 0.686, "5": 0.67, "6": 0.578}, "thermal_diffusivity_at_300_k_mm2_per_s": 0.284, "by_temperature_w_per_m_k": {"100 K": 0.389, "150 K": 0.506, "200 K": 0.584, "250 K": 0.639, "300 K": 0.677, "400 K": 0.726, "500 K": 0.752, "600 K": 0.769}, "notes_on_the_results": {"cautions": ["In cell 1, the Bragg reflections are near or over our limit for a glass, so there may be some crystalline order."]}}, "minimum_thermal_conductivity": {"method": "Cahill and Pohl's formula, for comparison, with the speeds of sound from Voigt's averages of VASP's r²SCAN+rVV10 elastic constants. For those a learned potential proposed how the ions follow a strain.", "known_error": "For about 75 oxides and nitrides, the value at 300 K was a median 1.0 times the measured one, and 0.7 to 1.6 for eight in ten. Such cells' Young's moduli average about a fifth under the measured ones, so the speeds are probably a tenth low.", "longitudinal_and_transverse_speeds_km_per_s": [4.38, 2.3], "at_300_k_w_per_m_k": 0.82, "at_high_temperature_w_per_m_k": 0.9}, "thermodynamics": {"method": "Our harmonic sums over the same r²SCAN+rVV10 modes of our DFT code, at constant volume.", "known_error": "They weren't checked against measurements. They leave out anharmonicity, expansion, the glass transition and the configurational entropy.", "heat_capacity_j_per_g_k": {"100 K": 0.171, "150 K": 0.246, "200 K": 0.303, "250 K": 0.346, "300 K": 0.379, "400 K": 0.421, "500 K": 0.445, "600 K": 0.46}, "vibrational_entropy_at_300_k_j_per_k_and_mole_of_atoms": 21.2, "zero_point_energy_mev_per_atom": 67.7}, "vibrations": {"method": "Our sums over the same harmonic r²SCAN+rVV10 modes and Allen–Feldman diffusivities of our DFT code, with the cells pooled. A participation ratio is 1 where all atoms share a mode's energy equally.", "known_error": "They weren't checked against measurements. In four cells of various glasses, VASP's wavenumbers agreed within about 5 cm⁻¹ (root mean square). So small a cell describes the lowest band poorly, and overstates a localised mode's participation ratio.", "columns": ["per cent of the modes", "their mean diffusivity in mm²/s", "per cent of the conductivity at 300 K", "their mean participation ratio at Γ", "per cent of the infrared intensity at Γ, by the Born charges of every cell"], "by_wavenumber_per_cm": {"0 to 100": [11.4, 0.473, 24.9, 0.26, 1.2], "100 to 200": [20.6, 0.354, 32.5, 0.36, 6.2], "200 to 300": [16.2, 0.263, 17.7, 0.37, 11.1], "300 to 400": [12.7, 0.185, 8.7, 0.3, 13.7], "400 to 500": [10.9, 0.172, 6.0, 0.21, 17.3], "500 to 600": [9.3, 0.212, 5.3, 0.19, 17.6], "600 to 700": [8.0, 0.179, 3.2, 0.14, 11.7], "700 to 800": [5.5, 0.123, 1.2, 0.1, 8.7], "800 to 900": [3.2, 0.132, 0.6, 0.07, 9.2], "900 to 1000": [2.1, 0.036, 0.1, 0.04, 3.2], "1000 to 1100": [0.3, 0.003, 0.0, 0.03, 0.2]}}, "dielectric_response": {"method": "Perturbation theory in r²SCAN+rVV10 by our DFT code, on a shifted 2×2×2 mesh, with the ions' part from the harmonic modes at Γ. One soft mode can dominate that part in a cell, so these are medians over every cell.", "known_error": "These weren't themselves checked against measurements. In 356 oxide cells both constants were a median 2% above those of a method in VASP, whose static constant erred by about 25% against measured oxides. That one was 1.6 to 1.8 times too high for five of nine films with much La or Zr, and only 0.4 to 0.6 of the four highest measured constants, those of Nb₂O₅, SrTa₂O₆, LaLuO₃ and a bismuth borate.", "electronic_dielectric_constant": 4.1, "static_dielectric_constant": 13.8, "mean_born_charges_e": {"O": -2.02, "Sn": 4.11, "W": 5.22, "Zn": 2.28}}, "run_times": ["r²SCAN+rVV10 relaxation, perturbation theory with a field and Allen–Feldman sums in our DFT code, 6 runs (96 to 101 atoms): 545 to 730 s each on 16 vCPUs (AMD EPYC)."]}